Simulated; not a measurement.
{"formula": "RuHCl6", "space_group": "C2/m", "property": "refractive index and optical absorption", "method": {"name": "r²SCAN+rVV10 by independent particles, moved to HSE06's gap, without excitons, local fields, phonons or spin–orbit coupling", "program": "dft", "known_error": "We have no test on magnets, and in our tests on 54 other crystals with direct gaps over 1.2 eV, it missed the refractive index measured below the gap by 3% on average."}, "notes": ["In a magnet one shift for all transitions is crude, and those within an ion's own shell, which colour many such crystals, are missing. Local fields would lower the index and the absorption most for light polarised perpendicular to its chains.", "The onsets share the error of HSE06's gap. In our one test on a magnet of a 4d or 5d metal HSE06's gap was about 2 eV wider than the measured one, and in 44 magnetic insulators of 3d metals it missed by 0.7 eV on average.", "The remaining notes are on the crystal's structure and ground state.", "Without a U, the gap in r²SCAN+rVV10 of a compound with moments on an open d shell can be several times too narrow.", "r²SCAN+rVV10 can choose the wrong magnetic order, or give one to a crystal that really has none."], "caution": "The crystal's structure or ground state is in some doubt; see the notes after the results.", "values": {"refractive_index_at_long_wavelengths": 2.52, "electronic_permittivity": 6.37, "refractive_index_at_589_nm": 3.48, "refractive_index_at_589_nm_by_polarisation": {"at 27° from a": 2.47, "along b": 3.87, "at 50° from c": 3.93}, "birefringence_at_long_wavelengths": 0.453, "birefringence_at_589_nm": 1.463, "abbe_number": null, "onset_of_direct_absorption_at_1_per_μm_eV": 1.69, "onset_above_band_gap_eV": 0.22, "onset_of_direct_absorption_at_10_per_μm_eV": 1.87, "direct_absorption_at_589_nm_per_μm": 21, "efficiency_of_an_ideal_solar_cell_0.5_μm_thick_by_direct_absorption_percent": 24.6}, "structure": {"cell": {"a": 6.152, "b": 10.408, "c": 6.015, "beta": 113.14}, "sites": [["Ru", "2a", 0, 0, 0], ["H", "2c", 0, 0, 0.5], ["Cl", "4i", 0.2157, 0, 0.7473], ["Cl", "8j", 0.2429, 0.1542, 0.235]], "relaxed_in": "r²SCAN+rVV10", "starting_structure": "a calculated one from the Alexandria database"}, "ground_state": {"method": "r²SCAN+rVV10", "program": "dft", "energy_above_hull_meV_per_atom": 31, "magnetic_order": "antiferromagnetic"}, "notes_on_the_results": {"notes": ["Every transition is moved up by 0.79 eV, which makes the least direct gap 1.59 eV, as in HSE06. The band gap in HSE06 is 1.47 eV, and without phonons nothing is absorbed between the two.", "The transition across r²SCAN+rVV10's least direct gap is forbidden or nearly so: its Kane energy 2|p|²/m is under 0.01 eV. The first transition at that point whose mean Kane energy is 1 eV or more lies 2.60 eV higher.", "Some polarisation reaches 1 per μm at 1.68 eV, and at 1.76 eV all of them do, a spread of 0.08 eV. The first polarisation lies along b and the last at 45° from a, 90° apart.", "Up to 9 eV, the mean ε₂, smoothed by 0.1 eV, has 5 peaks, of which the lowest in energy and the most prominent are 9.4 at 2.4 eV, 3.4 at 4.8 eV, 4.4 at 6.1 eV and 4.4 at 6.7 eV.", "Light of 589 nm lies above the direct gap, so the index there is the real part of a complex one, which we haven't tested and which can change fast with the wavelength. The mean index doesn't rise from 656 nm to 486, where it is 3.65 and 2.41, so it has no Abbe number.", "Sunlight (AM1.5G) offers 30.0 mA/cm² above the band gap of 1.47 eV, of which a film 500 nm thick on a mirror, with no reflection at its front, absorbs 23.0 by direct transitions. With only the radiative loss of a perfect absorber with that gap, a film's efficiency would be 24.6%.", "The remaining notes are on the crystal's structure and ground state.", "The ground state leaves out spin–orbit coupling, which is strong on Ru, and can change or remove the moments, and with them the order and any gap."]}, "run_times": {"this_property": ["HSE06 single point with band energies (16 atoms, 24 k-points, bands at 3 k-points, spin-polarised): 16 s on 16 vCPUs (AMD EPYC).", "r²SCAN+rVV10 single point with independent-particle optics (16 atoms, 108 k-points, 136 bands, k·p interpolation between the k-points, spin-polarised): 50 s on 16 vCPUs (Intel Xeon).", "r²SCAN+rVV10 single point with independent-particle optics (16 atoms, 108 k-points, 1 k-point for the optics, 34 empty bands, spin-polarised): 33 s on 16 vCPUs (Intel Xeon).", "Together these used 26 vCPU-minutes."]}}